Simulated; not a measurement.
{"property": "binding of a point defect to a dislocation", "host": "InP", "host_structure": "zinc-blende", "dislocation": "Lomer edge dislocation", "burgers_vector": "1/2⟨110⟩, 4.18 Å long", "line": "⟨110⟩", "glide_plane": "{001}", "core": "P core", "form": "5/7 ring (rings as seen along the line)", "defect": "Mn in place of In", "series": ["Substitutes for In, and its vacancy, at the Lomer edge dislocation (P core) in InP, by defect", "Mn in place of In at the dislocations of InP, by dislocation"], "definition": "The defect's energy in the perfect crystal less that at its best place found at the core, each over the same cell without it, so that a positive value means attraction. The defect is defined by the atoms added and removed, and may take any shape. The main value has the Fermi level at the middle of each method's own gap, and on each side the charge that HSE06 makes stable there, among those found. The cores' own bands keep their filling.", "cell": "A periodic cell of 560 atoms, 16.7 Å long along the line, has two straight dislocations of opposite sign. Each lies 21 Å from the nearest other, and the cell was strained to cancel its mean stress, except along the line. The two cores are chemically unlike, and can carry opposite charges, which shifts each one's electrostatic potential. One dislocation takes the defect.", "method": "Plane-wave PAW DFT in our DFT code, at 0 K, with no vibrations or spin–orbit coupling. Every run has a cutoff of 330 eV (the middle of its fade, and below the program's default for many elements) and Gaussian smearing of 0.01 eV. r²SCAN relaxed the structures, at its own lattice. The values in HSE06 and a dielectric-dependent r²SCAN hybrid (10.3% exact exchange, which is 1/ε∞ in r²SCAN) are single points on those. Each supercell's energy follows our DFT code's search for lower electronic states, magnetic ones included. The reference is a perfect supercell of 576 atoms with the same length along the line. Forces are under 0.02 eV/Å, at the k-point (¼, ¼, ¼). Charged cells have Kumagai and Oba's correction, with r²SCAN's static permittivity (a mean of 12.7), and the two cells are aligned by the potential at the atoms farthest from the cores. A charge counts only where our own test finds its carriers bound to the defect, and not spread through the cell or along a core. A carrier that only a hybrid's own relaxation would trap is missed.", "search": "At the core the learned potential PET-OMat made 55 relaxations, from unlike sites and from random leaps. At each charge of the main search another learned potential relaxed 34 starts. DFT relaxed 23 structures: the lowest of those and some sites picked for their strain or bonding, and at other charges its own lowest and some with a bond opened. The perfect crystal was searched likewise, with 5 in DFT.", "known_errors": "This kind of calculation missed its small check against measurements. In Si, r²SCAN binds neutral O 44% and neutral B 90% more strongly than measured, and neutral Au 53% more weakly, though measurements average over sites. A weaker check of sites, mostly against images of nitride alloys, passed with 9 of 10: in eight cases in GaN, AlN and diamond (four from one experiment) r²SCAN puts the solute on the observed side of the core, as its size alone would, and in GaN it picks the dislocation that gathers more Al, but not the one that gathers more Mg. Binding energies in other hosts, and the charge levels, are unchecked. In 15 repeats, a cell with 1.8 times the atoms changed r²SCAN's binding by 0.025 eV (3%) on average, and by up to 0.08 eV (20%) for a charged dopant in GaAs. In 5, a longer line changed it by 0.016 eV (1%) on average. In 29 random cases, two searches from different seeds, one twice as wide and neither with exchanges of atoms, gave main values within 0.05 eV in 25. For a vacancy and an interstitial in SiC they differed by 0.6 and 0.7 eV (19 and 66%). In 6 cases the energy at some charge differed by over 0.1 eV, so the other charges and the levels are less sure. On 67 bindings in 14 semiconductors, r²SCAN in VASP differed by 0.024 eV (2%) on average, and at most by 0.18 eV (43%), for Cu in InP. That leaves out five in which VASP ended in another spin state, and those in which it gave no value. In 58 tests of r²SCAN, PBEsol and RPBE on small cells, these settings gave forces within 0.5% of those at 600 eV with the default cores.", "doubts": ["A charged defect's binding here includes the electrostatic potential of a charged line, which depends on the distance to the other core, and in a real crystal on its screening.", "Some of these results are doubtful; see the notes after them."], "charge": {"at_the_core": -1, "in_the_perfect_crystal": -1}, "binding_energy_eV": {"r²SCAN": 0.44, "HSE06": 0.52, "dielectric-dependent r²SCAN hybrid": 0.5}, "agreement": "All find attraction. They span 0.08 eV, or 16% of their mean size.", "by_charge": {"+2": {"r²SCAN at the core": "leaves holes in a band", "r²SCAN in the perfect crystal": "leaves holes in a band"}, "+1": {"r²SCAN at the core": "not calculated", "r²SCAN in the perfect crystal": "4 P at 2.42 Å, 3.0 μB"}, "0": {"r²SCAN at the core": "4 P at 2.32–2.33 Å, 4.0 μB", "r²SCAN in the perfect crystal": "4 P at 2.43 Å, 4.0 μB", "binding_eV": {"r²SCAN": 0.53, "HSE06": 0.44}}, "−1": {"r²SCAN at the core": "4 P at 2.49–2.62 Å, 5.0 μB", "r²SCAN in the perfect crystal": "4 P at 2.46 Å, 5.0 μB", "binding_eV": {"r²SCAN": 0.44, "HSE06": 0.52}}, "−2": {"r²SCAN at the core": "leaves electrons in a band", "r²SCAN in the perfect crystal": "leaves electrons in a band"}}, "charge_levels": {"about": "Transitions between the charges that count, in eV above the perfect crystal's valence edge, so with no shallow, hydrogen-like ones. HSE06 has only the charges that r²SCAN makes stable in or near its gap, at the core or in the crystal. The core's are given only within the window in which the clean core stays neutral, as judged by the clean array's bands and by opening a bond to trap two carriers.", "r²SCAN": {"crystal's_gap": 1.03, "in_the_perfect_crystal": {"0/−1": 0.17}, "window": [0.37, 0.61], "at_the_core": "none found", "binding_eV_with_the_Fermi_level_at_the_window's_ends": [0.44, 0.44]}, "HSE06": {"crystal's_gap": 1.36, "in_the_perfect_crystal": {"0/−1": 0.11}, "window": [0.44, 0.91], "at_the_core": "none found", "binding_eV_with_the_Fermi_level_at_the_window's_ends": [0.52, 0.52]}}, "structures_in_r²SCAN": {"about": "Of the main states. Atoms are given in Å from the guest, with z along the line, and at the core y normal to {001}. The crystal's nearest neighbours are 2.56 Å apart. A Löwdin charge depends on its basis, and suits only a comparison of the two places.", "clean_core": {"period_ang": 4.18, "in_8.35_ang_of_line": {"rings_of_3_4_5_or_7_atoms": {"5": 4, "7": 4}, "atoms_without_their_four_usual_neighbours": {"P bonded to 3 In and 1 P": 4}}, "shortest_and_longest_bonds_ang": {"In–P": [2.47, 2.72], "P–P": [2.23, 2.23]}, "least_and_greatest_bond_angle_deg": [92, 129]}, "at_the_core": {"ang_from_the_core's_middle": 3.2, "side": "away from the extra half-plane (stretched)", "clean_site's_Voronoi_volume_percent_over_the_crystal's": 7.1, "clean_site's_neighbours": {"P": 4}, "electron's_potential_energy_at_the_clean_site_over_the_far_atoms'_eV": -0.52, "nearest_atoms": "4 P at 2.49–2.62 Å", "ang_off_its_site": 0.04, "host_atoms_that_moved_over_0.3_bonds": 0, "Lowdin_charge_e": 1.1, "moment_added_to_the_cell_muB": 5.0, "guest's_Hirshfeld_moment_muB": 4.45, "charge_correction_eV": 0.05, "atoms": ["Mn 0.00 0.00 0.00", "P -1.63 1.88 0.00", "P -0.44 -1.43 2.00", "P -0.44 -1.43 -2.00", "P 2.18 1.45 0.00", "In 1.62 -3.00 -2.08", "In 1.62 -3.00 2.08", "In -0.98 3.34 -2.03", "In -0.98 3.34 2.03", "In -0.05 -0.05 4.13", "In -0.05 -0.05 -4.13", "In 4.21 -0.08 0.00", "P -3.86 2.01 0.00", "In -2.69 -2.85 -2.09", "In -2.69 -2.85 2.09", "In 2.84 2.87 -2.05", "In 2.84 2.87 2.05"]}, "in_the_perfect_crystal": {"nearest_atoms": "4 P at 2.46 Å", "ang_off_its_site": 0.0, "host_atoms_that_moved_over_0.3_bonds": 0, "Lowdin_charge_e": 1.09, "moment_added_to_the_cell_muB": 5.0, "guest's_Hirshfeld_moment_muB": 4.35, "charge_correction_eV": 0.05, "atoms": ["Mn 0.00 0.00 0.00", "P 1.16 -0.82 -2.01", "P 1.16 -0.82 2.01", "P -2.32 -0.82 0.00", "P 0.00 2.46 0.00", "In -2.41 -3.35 0.00", "In -3.59 -0.02 -2.05", "In -1.18 3.39 -2.05", "In 1.20 -3.35 -2.09", "In 2.36 3.39 0.00", "In 3.56 -0.02 -2.09", "In 1.20 -3.35 2.09", "In -3.59 -0.02 2.05", "In -1.18 3.39 2.05", "In 3.56 -0.02 2.09", "In 0.02 -0.02 -4.13", "In 0.02 -0.02 4.13"]}}, "notes_on_the_results": {"doubts": ["So whatever happens over about 5 Å from a core may owe more to the cell than to a lone dislocation."]}, "run_times": ["r²SCAN relaxation of the host alone in the dipole's cell, with a search for lower electronic states, in our DFT code (560 atoms): 52 s on one H200.", "a search of a defect's sites and shapes, with the learned potential PET-OMat, 2 runs (560 to 576 atoms): 125 to 225 s each on 16 vCPUs (AMD EPYC, Intel Xeon).", "r²SCAN relaxation of the defect in the dipole's cell, with a search for lower electronic states, in our DFT code, 23 runs (560 atoms): 87 to 221 s each on one H100.", "relaxations with a learned potential, and not DFT, 9 runs (560 to 576 atoms): 2 to 6 s each on one shared H100.", "HSE06 single point of the defect in the dipole's cell, with a search for lower electronic states, in our DFT code, 2 runs (560 atoms): 290 to 323 s each on one H100.", "HSE06 single point of the host alone in the dipole's cell, with a search for lower electronic states, in our DFT code (560 atoms): 99 s on one H200.", "r²SCAN relaxation of carriers that the clean core traps, in the dipole's cell, with a search for lower electronic states, in our DFT code, 2 runs (560 atoms): 76 to 107 s each on one H200.", "dielectric-dependent r²SCAN hybrid single point of the defect in the dipole's cell, with a search for lower electronic states, in our DFT code (560 atoms): 239 s on one H100.", "dielectric-dependent r²SCAN hybrid single point of the host alone in the dipole's cell, with a search for lower electronic states, in our DFT code (560 atoms): 132 s on one H200.", "r²SCAN relaxation of the host alone in the perfect supercell, with a search for lower electronic states, in our DFT code (576 atoms): 46 s on one H100.", "r²SCAN relaxation of the defect in the perfect supercell, with a search for lower electronic states, in our DFT code, 5 runs (576 atoms): 91 to 128 s each on one H100.", "HSE06 single point of the defect in the perfect supercell, with a search for lower electronic states, in our DFT code, 3 runs (576 atoms): 279 to 407 s each on one H100.", "HSE06 single point of the host alone in the perfect supercell, with a search for lower electronic states, in our DFT code (576 atoms): 111 s on one H200.", "dielectric-dependent r²SCAN hybrid single point of the defect in the perfect supercell, with a search for lower electronic states, in our DFT code (576 atoms): 277 s on one H100.", "dielectric-dependent r²SCAN hybrid single point of the host alone in the perfect supercell, with a search for lower electronic states, in our DFT code (576 atoms): 148 s on one H200."]}